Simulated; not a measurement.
{"formula": "Te3Se", "space_group": "Im-3m", "property": "Bader charges", "method": {"name": "r²SCAN+rVV10, with Bader's analysis of the density", "program": "our DFT code", "known_error": "In our tests on over 100 crystals, our DFT code's and VASP's mean charges of an element differed by 0.01 e in the median, and by about 0.3 e at most, in perchlorates, where our DFT code's match a calculation with all the electrons."}, "notes": ["A Bader charge is not an oxidation state: in a salt it's usually smaller, and in an alloy it also counts how the atoms share the space.", "Our own script averages the atoms' charges, and gives any maximum of the density on a bond between two like atoms of a non-metal or metalloid to those atoms.", "Electrons between the atoms, as in an electride, count as an atom's unless the density has a maximum there.", "The values leave out spin–orbit coupling."], "structure": {"cell": {"a": 6.169}, "sites": [["Te", "6b", 0, 0.5, 0.5], ["Se", "2a", 0, 0, 0]], "relaxed_in": "r²SCAN+rVV10", "starting_structure": "a calculated one from the Alexandria database"}, "values": {"mean_charges_e": {"Te": 0.1, "Se": -0.31}, "mean_basin_volumes_Å3": {"Te": 30.2, "Se": 26.8}}, "ground_state": {"method": "r²SCAN+rVV10", "program": "our DFT code", "energy_above_hull_meV_per_atom": 122, "magnetic_order": "none"}, "run_times": {"this_property": ["Our DFT code, r²SCAN+rVV10 single point with Bader charges (4 atoms, 13×13×13 k-mesh): 10 s on 4 vCPUs (AMD EPYC)."]}}